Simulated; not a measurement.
{"formula": "YSb3Se6", "space_group": "P2_1/m", "property": "refractive index and optical absorption", "method": {"name": "r²SCAN+rVV10 by independent particles, moved to HSE06's gap, without excitons, local fields, phonons or spin–orbit coupling", "program": "dft", "known_error": "In our tests on 54 crystals with direct gaps over 1.2 eV, it missed the refractive index measured below the gap by 3% on average, while Abbe numbers were about a quarter too high, and absorption near the edge was often only half the measured."}, "notes": ["Local fields would lower the index and the absorption most for light polarised perpendicular to its chains. If p, d or f levels of Sb form a band edge, spin–orbit coupling mixes them, which can brighten a weak or forbidden transition, though not one that parity forbids, and can shrink the spread between polarisations.", "The onsets share the error of HSE06's gap. In our tests on 150 semiconductors to which it gave 1 to 4 eV, HSE06 missed the measured gap by 0.3 eV on average, and was up to about 1 eV too narrow in ionic ones.", "Coordinates of k are in the reciprocal axes of the conventional cell.", "The remaining notes are on the crystal's structure and ground state.", "Without spin–orbit coupling, a narrow gap in r²SCAN+rVV10 of a compound of Sb, Te, Hg or Tl can be too wide as well as too narrow."], "caution": "Some of these results are doubtful; see the notes after them.", "structure": {"cell": {"a": 11.84, "b": 3.966, "c": 12.062, "beta": 101.63}, "sites": [["Y", "2e", 0.185, 0.25, 0.0266], ["Sb", "2e", 0.3383, 0.25, 0.4181], ["Sb", "2e", 0.5887, 0.25, 0.1595], ["Sb", "2e", 0.9723, 0.25, 0.7025], ["Se", "2e", 0.1207, 0.25, 0.452], ["Se", "2e", 0.2583, 0.25, 0.7934], ["Se", "2e", 0.6133, 0.25, 0.432], ["Se", "2e", 0.622, 0.25, 0.9529], ["Se", "2e", 0.7849, 0.25, 0.7837], ["Se", "2e", 0.9623, 0.25, 0.1083]], "relaxed_in": "r²SCAN+rVV10", "starting_structure": "a calculated one from the Alexandria database"}, "values": {"refractive_index_at_long_wavelengths": 3.42, "electronic_permittivity": 11.7, "refractive_index_at_589_nm": 4.09, "refractive_index_at_589_nm_by_polarisation": {"at 16° from a": 3.93, "at 27° from c": 4.15, "along b": 4.2}, "birefringence_at_long_wavelengths": 0.256, "birefringence_at_589_nm": 0.273, "abbe_number": null, "onset_of_direct_absorption_at_1_per_μm_eV": 1.47, "onset_above_band_gap_eV": 0.45, "onset_of_direct_absorption_at_10_per_μm_eV": 1.97, "direct_absorption_at_589_nm_per_μm": 13, "efficiency_of_an_ideal_solar_cell_0.5_μm_thick_by_direct_absorption_percent": 22.7}, "ground_state": {"method": "r²SCAN+rVV10", "program": "dft", "energy_above_hull_meV_per_atom": 12, "magnetic_order": "none"}, "notes_on_the_results": {"notes": ["Every transition is moved up by 0.34 eV, which makes the least direct gap 1.07 eV, as in HSE06. The band gap in HSE06 is 1.02 eV, and without phonons nothing is absorbed between the two.", "The transition across r²SCAN+rVV10's least direct gap, at a point near k = (0.2, 0, 0.19), is weak: its Kane energy 2|p|²/m is 0.05 eV, as a mean over polarisations. The first transition at that point whose mean Kane energy is 1 eV or more lies 0.88 eV higher.", "Direct absorption that is under 1 per μm, but can still matter in a thick piece, begins at the least direct gap of 1.07 eV.", "Some polarisation reaches 1 per μm at 1.37 eV, and at 1.54 eV all of them do, a spread of 0.17 eV. The first polarisation lies at 35° from a and the last at 36° from c, 30° apart.", "Up to 8 eV, the mean ε₂, smoothed by 0.1 eV, has a peak of 19 at 3.5 eV.", "Light of 589 nm lies above the direct gap, so the index there is the real part of a complex one, which we haven't tested and which can change fast with the wavelength. The mean index rises by 0.2717 from 656 to 486 nm, for an Abbe number of 11.4, which doesn't count, since the crystal absorbs at or near those wavelengths.", "Sunlight (AM1.5G) offers 47.1 mA/cm² above the band gap of 1.02 eV, of which a film 500 nm thick on a mirror, with no reflection at its front, absorbs 34.1 by direct transitions. With only the radiative loss of a perfect absorber with that gap, a film's efficiency would be 22.7%.", "Spin–orbit coupling, which is left out, narrows the least direct gap by 0.06 eV, and may move the onsets by as much."]}, "run_times": {"this_property": ["HSE06 single point with band energies (20 atoms, 36 k-points, bands at 6 k-points): 77 s on 32 vCPUs (AMD EPYC).", "r²SCAN+rVV10 single point with independent-particle optics (20 atoms, 60 k-points, 30-point k-mesh for the optics, 261 bands, k·p interpolation between the k-points): 1.9 min on 4 vCPUs (AMD EPYC 9R45).", "r²SCAN+rVV10 single point with independent-particle optics (20 atoms, 60 k-points, 1 k-point for the optics, 41 empty bands): 1.7 min on 4 vCPUs (AMD EPYC 9R45).", "Together these used 55 vCPU-minutes."]}}